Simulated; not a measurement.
{"formula": "RbC3O3N7", "space_group": "Pca2_1", "property": "band gap under pressure", "method": {"name": "r²SCAN, from cells of slightly less and more volume with the shape and atoms relaxed, at 0 K", "program": "dft", "known_error": "In our tests of r²SCAN on nine mostly stiff crystals without moments, the gap's dE/d ln V was on average 1.0 eV from the measured one and its dE/dP 7 meV per GPa, though a soft crystal's error per GPa can be many times that."}, "notes": ["The remaining notes are on the crystal's structure and ground state.", "The gap in r²SCAN is typically 20 to 30% too narrow, by our tests."], "caution": "Some of these results are doubtful; see the notes after them.", "values": {"gap_slope_with_pressure_meV_per_GPa": -47.0, "gap_slope_with_log_volume_eV": 0.75, "least_direct_gap_slope_with_log_volume_eV": 0.74, "hydrostatic_bulk_modulus_GPa": 16.0}, "structure": {"cell": {"a": 10.281, "b": 10.024, "c": 7.4}, "sites": [["Rb", "4a", 0.088, 0.1255, 0], ["C", "4a", 0.0268, 0.6152, 0], ["C", "4a", 0.1501, 0.6345, 0.9158], ["C", "4a", 0.2082, 0.7505, 0.8322], ["O", "4a", 0.1165, 0.2366, 0.3785], ["O", "4a", 0.1342, 0.4397, 0.0336], ["O", "4a", 0.1383, 0.2896, 0.6609], ["N", "4a", 0.0191, 0.4976, 0.0724], ["N", "4a", 0.0839, 0.2964, 0.5148], ["N", "4a", 0.1428, 0.8563, 0.7688], ["N", "4a", 0.1494, 0.8843, 0.2372], ["N", "4a", 0.1629, 0.7655, 0.3142], ["N", "4a", 0.2154, 0.5235, 0.9396], ["N", "4a", 0.2348, 0.9386, 0.7098]], "relaxed_in": "r²SCAN", "starting_structure": "a measured one from the Crystallography Open Database"}, "ground_state": {"method": "r²SCAN", "program": "dft", "energy_above_hull_meV_per_atom": 703, "band_gap_eV": 2.5, "magnetic_order": "none"}, "notes_on_the_results": {"notes": ["With 2% less and more volume (steps of 0.02 in ln V), and the shape and atoms relaxed, the pressure changes by +0.34 and −0.29 GPa, which is a bulk modulus of 16.0 GPa. Each 1% of volume changes a by 0.26%, b by 0.39% and c by 0.34%.", "The r²SCAN gap changes by −15 meV when squeezed and by +15 meV when stretched, so dE/d ln V is 0.75 eV and dE/dP is −47.0 meV per GPa.", "The least direct gap changes by −14 meV when squeezed and by +15 meV when stretched, so its dE/d ln V is 0.74 eV and its dE/dP is −46.3 meV per GPa.", "A slope of under 1 eV in the volume is within the method's error, so even its sign is unsure."]}, "run_times": {"this_property": ["r²SCAN relaxation in a fixed cell, 8 runs (56 atoms, 54 k-points): from 65 s (7 steps) to 7.3 min (10 steps) on 16 vCPUs, summing to 19 min.", "r²SCAN single point with band energies, 3 runs (56 atoms, 3×3×3 k-mesh, bands at 20 k-points): 14 to 35 s each on 16 vCPUs, summing to 67 s.", "Together these used 5.3 vCPU-hours."]}}